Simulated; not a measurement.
{"formula": "CdGeN2", "space_group": "I-42d", "property": "point defect", "of": {"defect": "N vacancy"}, "method": {"name": "r²SCAN supercell at one k-point, searched from several starting structures in PBEsol, corrected for its size, and set against HSE06's band edges", "program": "VASP 6.6.1, with our DFT code for the band edges and the permittivity, and pydefect 0.10.1 for the correction", "known_error": "Seven anion vacancies' levels were 0.6 eV from measured ones on average; formation energies were 0.5 eV off for Schottky and Frenkel pairs, nearly all in halides, and a like calculation of neutral oxygen vacancies was 0.8 eV off."}, "notes": ["Charges from +3 to −1 were calculated, in a supercell of 64 atoms whose images lie 9.8 Å apart. There, at one mean-value k-point, away from Γ, VASP relaxed eleven defect structures with PBEsol, and then, with r²SCAN, the best at each charge that the defect held. A relaxation stops, often at its first step in the second functional, once it is predicted to gain under 4 meV more in the first or 8 meV in the second, and that gain is counted. One that runs out of steps may have up to 50 meV left. The size correction (after Kumagai and Oba) uses a static permittivity of 11.3 to 12.5 by axis.", "The remaining notes are on the crystal's structure and ground state.", "The gap in r²SCAN is typically 20 to 30% too narrow, by our tests."], "caution": "Some of these results are doubtful; see the notes after them.", "values": {"host_band_gap_eV": 2.02, "stable_charges": [3, 2, 1, 0], "transition_levels": [{"charges": "+3/+2", "above_valence_band_eV": 0.5, "below_conduction_band_eV": 1.52}, {"charges": "+2/+1", "above_valence_band_eV": 0.51, "below_conduction_band_eV": 1.51}, {"charges": "+1/0", "above_valence_band_eV": 2.01, "below_conduction_band_eV": 0.02, "kind": "shallow donor"}], "formation_energy_with_fermi_level_at_valence_band_top_eV": {"+3": -0.66, "+2": -0.16, "+1": 0.35, "0": 2.35}, "formation_energy_with_fermi_level_in_mid_gap_eV": 1.36, "growth_for_these_energies": {"chemical_potentials_from_elements_at_0_K_eV": {"N": 0.0}, "in_equilibrium_with": ["elemental Cd", "solid Ge₃N₄ from the Materials Project"]}, "unpaired_electrons": {"+3": 0, "+2": 1, "+1": 0}, "capture_of_a_carrier": {"charge_before": 2, "captures": "electron", "zero_phonon_line_eV": 1.51, "relaxation_energy_eV": 0.5, "mean_phonon_energy_meV": 38, "huang_rhys_factor": 13.0, "classical_barrier_to_nonradiative_capture_eV": 0.52, "emission_peak_if_radiative_eV": 1.02, "emission_width_at_300_K_eV": 0.41}}, "structure": {"cell": {"a": 4.92, "c": 8.624}, "sites": [["Cd", "4a", 0, 0, 0], ["Ge", "4b", 0, 0, 0.5], ["N", "8d", 0.3186, 0.25, 0.125]], "relaxed_in": "r²SCAN", "starting_structure": "a calculated one from the Materials Project"}, "ground_state": {"method": "r²SCAN", "program": "our DFT code", "energy_above_hull_meV_per_atom": 10, "magnetic_order": "none"}, "notes_on_the_results": {"notes": ["Aligned by the mean electrostatic potential, HSE06's valence-band top lies 0.55 eV below r²SCAN's, and its conduction-band bottom 0.21 eV above r²SCAN's, whose gap is 1.27 eV with the supercell's settings. Unless it is said below, a deep level stays put while those edges move, so its depth changes by that edge's shift.", "The level (+1/0) is shallow: no deeper state of its electron was found by a search that began in PBEsol, and a hydrogen-like model with a calculated band mass of 0.16 free-electron masses binds it by roughly 0.016 eV.", "At a charge of +3, its 2 nearest Ge (at first 1.86 Å away) move about 0.4 Å outwards, and its 2 nearest Cd (at first 2.27 Å away) move about 0.2 Å outwards. At a charge of +2, with one unpaired electron, its 2 nearest Ge (at first 1.86 Å away) move about 0.15 Å outwards, and its 2 nearest Cd (at first 2.27 Å away) move about 0.05 Å outwards. At a charge of +1, its 2 nearest Ge (at first 1.86 Å away) move by under 0.05 Å on average, and its 2 nearest Cd (at first 2.27 Å away) move about 0.05 Å inwards.", "By these energies the crystal can't form from N₂ at 1000 K and 1 bar (−1.03 eV for N), so the growth that needs the least of that gas is taken, whether or not it is the best.", "At a charge of +2 the defect can capture an electron from the conduction-band bottom, which frees 1.51 eV. The atoms then move, by 2.8 amu^½ Å in mass-weighted distance, and give 0.50 eV to phonons, so the emission peaks at 1.02 eV. Of that relaxation, 0.12 eV is the correction for the cell's size, mostly for the ions' polarisation beyond it. The motion and its forces are only those within the cell. By the forces that set off that motion, the phonons' mean energy is 38 meV, and so the Huang–Rhys factor is 13. That makes the band 0.32 eV wide at half its height in the cold, and 0.41 eV at 300 K. The two states' parabolas cross 0.52 eV up, which is the classical barrier to capture without light. Any error in HSE06's gap passes into these energies. Stiff modes rule the phonons' mean energy, so the Huang–Rhys factor is a lower bound. In our tests in GaN, this method's emission peaks were 0.15 to 0.9 eV too low.", "Not every starting structure settled in the search for a distortion that traps an electron at a charge of +3, so a lower state at a charge of +2 may have been missed.", "With the Fermi level at the valence-band top, the formation energy is 4.86 eV at a charge of −1. By these runs that charge is never stable, and in a larger cell the defect may not keep it.", "With the Fermi level less than 0.22 eV above the valence-band top its energy is below zero, so it would form until it had pushed the Fermi level back.", "The level (+3/+2) lies inside r²SCAN's own valence band, and would leave the gap if it moved with that edge to HSE06's. The level (+2/+1) lies inside r²SCAN's own valence band, and would leave the gap if it moved with that edge to HSE06's. The charge +2 is stable by only 0.01 eV, which is within this method's error, so it may not be stable at all.", "The remaining notes are on the crystal's structure and ground state.", "The crystal lies 10 meV per atom above another structure of this formula, one from the Materials Project in space group Pna2_1."]}, "run_times": {"this_property": ["Our DFT code, r²SCAN single point (8 atoms, 5×5×5 k-mesh): 8 s on 4 vCPUs (AMD EPYC).", "Our DFT code, HSE06 single point with band energies (8 atoms, 128 k-points, bands at 1 k-point): 18 s on 16 vCPUs (AMD EPYC).", "Our DFT code, r²SCAN single point with band energies (8 atoms, 6×6×6 k-mesh, bands at 4 k-points): 10 s on 4 vCPUs (AMD EPYC).", "Our DFT code, r²SCAN DFPT Γ-point phonons, permittivity and Born charges with their ground state (8 atoms, 200 k-points, 600-point k-mesh for the density and further k-points of its own for the field's response): 42 s on 16 vCPUs (AMD EPYC).", "pydefect, finite-size charge corrections, 14 runs: 1 to 3 s each on 4 vCPUs (AMD EPYC), summing to 34 s.", "Its runs, timed or not, include those on the perfect crystal, and any on an element, but not those behind its hull of competing phases."]}}